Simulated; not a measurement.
{"formula": "Ni3Al", "space_group": "P6_3/mmc", "property": "electric field gradients and quadrupole couplings", "method": {"name": "r²SCAN", "program": "our DFT code", "known_error": "In our tests on 74 crystals, none a known magnet or with a U, 83 quadrupole couplings lay typically 10% from the measured ones, but small ones can be far off, and in four salts with nearly degenerate d orbitals Fe's Mössbauer splittings were mostly 1.6 to 3 times too large."}, "notes": ["The gradients are for atoms at rest. Vzz is the tensor's principal value of largest size. A coupling is the size of eQVzz/h, for the isotope's tabulated quadrupole moment Q (Stone, IAEA, INDC(NDS)-0833, 2021).", "The gradient at Ni is less sure than the known error says. In our repeats of gradients over 0.3 × 10²¹ V/m² that passed our other checks, our DFT code's and VASP's sizes differed by over a quarter at 17 of 48 sites of Ni and 12 of 44 of Ir, against 4% of all others."], "caution": "Some of these results are doubtful; see the notes after them.", "structure": {"cell": {"a": 5.023, "c": 4.026}, "sites": [["Ni", "6h", 0.8356, 0.6712, 0.25], ["Al", "2c", "1/3", "2/3", 0.25]], "relaxed_in": "r²SCAN", "starting_structure": "a calculated one from the Alexandria database"}, "values": {"sites": {"Ni": {"Vzz_1e21_V_per_m2": -2.5, "asymmetry": 0.37, "isotope": "61Ni", "quadrupole_coupling_size_MHz": 9.8, "highest_NQR_line_MHz": 5.01}, "Al": {"Vzz_1e21_V_per_m2": -0.3, "asymmetry": 0.36, "Vzz_axis": "along c", "isotope": "27Al", "quadrupole_coupling_size_MHz": 1.05, "highest_NQR_line_MHz": 0.307}}}, "ground_state": {"method": "r²SCAN", "program": "our DFT code", "energy_above_hull_meV_per_atom": 19, "magnetic_order": "antiferromagnetic", "kind_of_order_is_decided_in_this_method": false}, "notes_on_the_results": {"notes": ["By Löwdin's projections, Al's p orbital along the axis of Vzz holds 0.89 electrons, and the two across it 0.86 each on average. These counts move charge from anions to cations, so they compare only between sites with like neighbours, and to about 0.03 electron. In our tests an imbalance of under 0.2 electron followed the gradient poorly.", "At Ni, a coarser mesh of k-points may change the gradient by up to a quarter, or by 0.04 × 10²¹ V/m² where it is small.", "The gradients are those of the magnetic state, whose order, uneven filling of the orbitals or slight distortion can give a site a gradient or an asymmetry that the structure's symmetry forbids. Where it makes a site's atoms differ, the largest is given. Vzz runs from −2.50 to −2.18 at Ni. An NQR line leaves out the hyperfine field of that order, which would split it.", "The remaining notes are on the crystal's structure and ground state.", "The crystal lies 19 meV per atom above another structure of this formula, one from the Materials Project in space group Pm-3m.", "The magnetic order is undecided, since the lowest states are too close to rank with confidence. DFT often gives a metal weak moments that the real one lacks, so this one's may not be real.", "In its magnetic order, a distortion strains the crystal by up to 0.3%, which is averaged out in the structure that is given."]}, "run_times": {"this_property": ["Our DFT code, r²SCAN single point with electric field gradients, 2 runs (16 atoms, spin-polarised): 57 s (504 k-points) and 76 s (990 k-points) on 16 vCPUs (AMD EPYC).", "Our DFT code, r²SCAN single point (16 atoms, 600 k-points, spin-polarised): 90 s on 16 vCPUs (AMD EPYC).", "Together these used 59 vCPU-minutes."]}}